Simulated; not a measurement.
{"formula": "Bi2TeO5", "space_group": "P2_1/c", "property": "relaxed structure and formation energy", "method": {"name": "r²SCAN", "program": "dft", "known_error": "On oxides and halides in our tests, it missed measured formation enthalpies by 0.07 eV per atom and volumes by 1% on average. Its competing phases and elements may have used any of our builds. Put on one zero, their energies agreed within 0.13 meV per atom in nine of ten, but about one magnetic run in fifty ended in another state."}, "notes": ["A learned potential took the relaxation's first steps, and DFT finished it. No distortion of lower symmetry was looked for, except any that an order of spins or orbitals brings, so the crystal may be unstable against one.", "The values with spin–orbit coupling rest on a further run, with no atom moved. All the others leave it out. In our tests on four compounds of Pb, formation energies lay 0.12 eV per atom below measured enthalpies on average without the coupling, and 0.03 below with it.", "The hull is built from a list of measured and predicted phases of these elements, in the same method. Most of those were relaxed by a learned potential and then loosely by DFT, which in a few left the potential's cell as it was.", "Without spin–orbit coupling, which lowers free atoms of Tl, Pb, Bi and Po, the cohesive energy is too high.", "A label such as Bi1 counts that element's sites, in the structure's order.", "The formation energy is relative to rhombohedral Bi, trigonal Te and O₂ molecules.", "With spin–orbit coupling a gap in r²SCAN is usually too narrow, so it needn't be nearer the real one than the gap without."], "caution": "Some of these results are doubtful; see the notes after them.", "values": {"formation_energy_eV_per_atom": -1.16, "energy_above_hull_meV_per_atom": 111, "cohesive_energy_eV_per_atom": 3.79, "band_gap_eV": 2.41, "gap_is_direct": false, "least_direct_gap_eV": 2.44, "density_g_per_cm3": 7.74, "volume_Å3_per_atom": 16.78, "magnetic_order": "none", "formation_energy_with_spin_orbit_eV_per_atom": -1.037, "band_gap_with_spin_orbit_eV": 2.18, "least_direct_gap_with_spin_orbit_eV": 2.2, "dimensions_of_bonding": 3, "is_polar": false, "nearest_neighbours_Å": {"Te–O": 1.86, "Bi–O": 2.14}, "neighbours": {"Bi1": "5 O at 2.14 to 2.58 Å", "Bi2": "6 O (5 at 2.19 to 2.46 and 1 at 3.00 Å) [1 more O at 3.32 Å]", "Te": "4 O at 1.86 to 2.09 Å", "O1 and O4": "1 Te at 2.04 to 2.09 Å and 2 Bi at 2.26 to 2.34 Å", "O2": "3 Bi (1 at 2.14, 1 at 2.24 and 1 at 2.46 Å)", "O3": "1 Te at 1.96 Å and 3 Bi (1 at 2.19, 1 at 2.58 and 1 at 3.00 Å)", "O5": "1 Te at 1.86 Å and 1 Bi at 2.30 Å (Te–O–Bi 158°)"}, "shortest_distances_of_other_pairs_Å": {"Bi–Bi": 3.38}, "lowest_mixture_of_other_formulas": [{"formula": "Bi2O(TeO3)2", "space_group": "Pbcn", "share_of_atoms": 0.688, "formation_energy_eV_per_atom": -1.228, "structure_is_from": "the Materials Project"}, {"formula": "Bi2O3", "space_group": "P2_1/c", "share_of_atoms": 0.312, "formation_energy_eV_per_atom": -1.284, "structure_is_from": "the Materials Project"}], "energy_above_that_mixture_meV_per_atom": 86}, "measured": ["Measured on Bi2TeO5 (Aem2): band gap 3.21 eV.", "Measured on Bi2TeO5 (smirnite, Aem2): density 7.78 g/cm³ (specific gravity).", "Measured on Bi2TeO5 (Aem2): volume 16.48 Å³/atom (diffraction)."], "structure": {"cell": {"a": 9.697, "b": 7.69, "c": 7.317, "beta": 100.2}, "sites": [["Bi", "4e", 0.0213, 0.0882, 0.2144], ["Bi", "4e", 0.3737, 0.1689, 0.0384], ["Te", "4e", 0.2736, 0.5936, 0.072], ["O", "4e", 0.1053, 0.6624, 0.8774], ["O", "4e", 0.1255, 0.0801, 0.9804], ["O", "4e", 0.2747, 0.1001, 0.3976], ["O", "4e", 0.3833, 0.0976, 0.7415], ["O", "4e", 0.4073, 0.7289, 0.9864]], "relaxed_in": "r²SCAN", "before_relaxation": {"source": "a calculated one from the Alexandria database", "space_group": "P2_1/c", "cell": {"a": 9.811, "b": 7.772, "c": 7.487, "beta": 100.59}, "sites": [["Bi", "4e", 0.0242, 0.0873, 0.2137], ["Bi", "4e", 0.3686, 0.1703, 0.0291], ["Te", "4e", 0.274, 0.5975, 0.0668], ["O", "4e", 0.1006, 0.6624, 0.8793], ["O", "4e", 0.1256, 0.0829, 0.9785], ["O", "4e", 0.2747, 0.0939, 0.3889], ["O", "4e", 0.3744, 0.1022, 0.7329], ["O", "4e", 0.4057, 0.7367, 0.9816]]}}, "notes_on_the_results": {"notes": ["Through its 5 O, Bi1 shares edges with 2 Bi and 1 Te, and corners with 4 Bi (Bi–O–Bi 115 to 140°) and 1 Te. Through its 6 O, Bi2 shares edges with 3 Bi and 1 Te, and corners with 2 Bi (Bi–O–Bi 125 to 140°) and 3 Te. Through its 4 O, Te shares edges with 2 Bi, and corners with 4 Bi.", "The crystal lies 111 meV per atom above another structure of this formula, a measured one (COD 9013141) in space group Aem2. That structure has a formation energy of −1.270 eV per atom and 16.7 Å³ per atom, and is listed with 32 atoms in its primitive cell. On its own mesh of k-points, that structure's gap is 2.7 eV in r²SCAN.", "No moments survive from a start with parallel spins.", "The band gap is indirect, from Γ to a point near k = (0.36, 0, −0.14). At their nearest, the two edges' k-points lie 0.25 Å⁻¹ apart. The least direct gap lies at a point near k = (0.27, 0, −0.12). Here k is in the reciprocal axes of the conventional cell.", "Its band edges weren't searched for again with spin–orbit coupling, so its gap with that may be too wide.", "Without spin–orbit coupling, a wide gap in r²SCAN of an oxide of Bi is typically within about 10% of the measured edge of absorption."]}, "run_times": {"relaxation_and_ground_state": ["The learned potential PET-MAD, first guess at the structure, which DFT may not use (32 atoms): 13 s on 4 vCPUs (AMD EPYC).", "r²SCAN single point, 2 runs (32 atoms): 16 s (24 k-points, spin-polarised) and 17 s (72 k-points) on 16 vCPUs (AMD EPYC).", "r²SCAN single point (32 atoms, 12 k-points): 18 s on 4 vCPUs (AMD EPYC).", "r²SCAN relaxation (32 atoms, 24 k-points, 11 steps): 26 s on 16 vCPUs (AMD EPYC).", "r²SCAN single point with band energies, 2 runs (32 atoms, 24 k-points): 9 s (bands at 16 k-points) and 23 s (bands at 55 k-points) on 16 vCPUs (AMD EPYC).", "r²SCAN+SOC single point with band energies (32 atoms, 12 k-points, bands at 15 k-points): 30 s on 16 vCPUs (AMD EPYC).", "Together these used 34 vCPU-minutes."]}}